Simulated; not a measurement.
{"material": "amorphous Si₃₆N₂₈C₂₀H₁₆ at 2.019 g/cm³", "nominal_atomic_percent": {"C": 20.0, "H": 16.0, "N": 28.0, "Si": 36.0}, "how_its_cells_were_made": "Learned potentials (NEPs) cooled 6 melts of about 114 atoms (starting temperature 3300 to 3800 K) at 7.2 to 30 K/ps, at the stated density. Of several coolings of each, the amorphous one of lowest energy was annealed by the learned potential PET-MAD. The amorphous ones were 6 from the NEP fitted to PBEsol. VASP, in r²SCAN+rVV10 without spin, then relaxed each glass's atoms at 0 K. Springs hindered gas molecules from forming while it was hot. The density is an input. So fast a quench leaves far more dangling bonds than a real film has, and the composition may really crystallise or unmix.", "cell": "Number 6 of 6. One cell's values scatter about the glass's.", "atoms_in_the_cell": {"C": 23, "H": 18, "N": 32, "Si": 41}, "structure": {"method": "A learned potential's quench, last relaxed in r²SCAN+rVV10 by our DFT code.", "cubic_cell_side_angstrom": 11.592, "positions_angstrom": {"C": [[7.15, 4.44, 0.27], [4.5, 3.01, 1.57], [8.36, 5.05, 0.99], [8.19, 10.78, 11.01], [3.99, 5.92, 2.57], [1.95, 4.4, 0.45], [3.74, 1.92, 0.61], [2.28, 10.92, 0.76], [9.8, 1.19, 0.88], [4.5, 0.48, 2.99], [2.93, 5.69, 5.59], [1.02, 7.98, 0.3], [1.54, 7.2, 10.67], [2.9, 0.4, 9.48], [7.85, 5.94, 4.12], [9.12, 4.94, 7.19], [7.61, 3.13, 2.77], [1.79, 2.87, 7.26], [11.31, 1.64, 4.98], [6.51, 9.89, 2.43], [1.03, 5.6, 3.16], [4.3, 5.63, 11.11], [10.92, 10.34, 10.69]], "H": [[5.59, 9.36, 2.2], [4.98, 9.64, 7.56], [10.73, 0.73, 5.13], [7.31, 9.5, 1.79], [10.46, 2.03, 8.35], [6.79, 9.65, 3.46], [6.8, 5.77, 4.33], [5.93, 4.78, 5.74], [4.29, 11.38, 3.81], [7.91, 6.97, 3.74], [8.69, 1.32, 5.87], [2.18, 8.97, 2.6], [4.94, 5.64, 3.03], [10.99, 7.25, 5.68], [3.03, 11.04, 8.94], [0.71, 1.32, 4.63], [1.22, 7.65, 9.73], [4.11, 6.93, 2.13]], "N": [[10.05, 4.32, 3.66], [5.85, 0.89, 9.84], [3.32, 2.85, 4.88], [7.71, 0.65, 3.45], [6.38, 7.69, 11.45], [10.37, 2.83, 7.71], [4.32, 8.33, 9.74], [5.68, 2.32, 4.71], [7.0, 8.26, 8.76], [11.17, 5.58, 0.46], [9.32, 4.43, 10.02], [5.35, 4.42, 6.49], [2.84, 3.19, 9.7], [0.93, 1.67, 11.23], [5.25, 10.62, 11.33], [0.54, 10.4, 10.35], [8.28, 2.25, 5.76], [7.56, 2.81, 8.53], [0.42, 4.8, 9.25], [5.34, 6.96, 7.37], [6.65, 1.14, 0.97], [3.35, 5.18, 8.34], [0.46, 4.19, 5.53], [8.25, 6.18, 7.15], [8.43, 9.45, 10.93], [5.58, 3.57, 9.74], [4.61, 2.03, 7.57], [10.47, 6.6, 5.1], [9.28, 7.21, 10.63], [3.72, 8.32, 0.56], [0.19, 2.91, 2.17], [6.95, 5.77, 9.57]], "Si": [[1.89, 4.22, 8.51], [4.36, 2.3, 3.53], [5.29, 8.42, 8.33], [7.31, 2.14, 4.3], [3.73, 4.77, 1.1], [2.27, 9.12, 1.11], [0.89, 5.48, 10.86], [1.59, 0.05, 10.82], [8.57, 3.16, 7.2], [10.33, 4.49, 8.65], [7.44, 4.1, 9.91], [4.19, 4.46, 9.71], [6.66, 0.09, 11.15], [10.57, 2.65, 3.5], [6.44, 2.96, 1.3], [2.2, 3.99, 5.65], [2.65, 5.91, 3.84], [2.31, 2.74, 11.34], [3.4, 7.25, 10.77], [11.32, 5.28, 4.38], [4.37, 0.45, 10.65], [6.93, 6.65, 8.1], [7.69, 8.01, 10.34], [4.75, 2.87, 6.01], [9.51, 5.56, 11.33], [8.81, 1.65, 2.37], [5.93, 2.24, 8.79], [6.13, 5.96, 11.14], [0.66, 4.55, 1.75], [6.37, 0.15, 2.43], [4.22, 5.72, 6.89], [0.1, 2.76, 6.42], [11.3, 7.33, 1.34], [8.96, 5.97, 5.62], [9.65, 0.18, 10.96], [11.38, 1.88, 0.89], [8.51, 4.73, 2.8], [5.05, 8.91, 11.26], [3.04, 1.91, 8.34], [3.37, 0.41, 1.56], [10.01, 8.71, 11.21]]}}, "density": {"method": "It's an input.", "g_per_cm3": 2.02}, "pressure": {"method": "The static pressure at that density, in r²SCAN+rVV10 by our DFT code.", "known_error": "It was within 1.5 GPa of VASP's in 19 films. It depends on the quench, and isn't a prediction of a deposited film's stress.", "gpa": -2.1}, "thermal_conductivity": {"method": "Calculated by the harmonic theory of Allen and Feldman, in r²SCAN+rVV10 without spin, by our plane-wave PAW DFT code. That relaxed the cell's atoms again at its volume, to 0.003 eV/Å, and found its force constants by perturbation theory, at 500 eV and the k-point (¼, ¼, ¼). They were interpolated to 4×4×4 wavevectors. The long-ranged forces of the Born charges are left out in this cell, where the filled and empty levels at that k-point, which may be a defect's, lie within 0.5 eV, and the levels there are smeared by 0.05 eV. A mode's diffusivity sums its couplings to the others by the heat flux, and we gave that sum's delta function a Gaussian's standard deviation of 1.7 meV, which is four spacings of the lower half of the modes. The modes have Bose–Einstein statistics, and the structure is frozen at every temperature. Anharmonicity, the long free paths of sound waves, any electrons' heat and a film's interfaces are left out.", "known_error": "It failed its check, and can read far too low. For 17 films of silicon nitride, silicon and carbon at room temperature, it gave a median 0.7 of the measured value, and 0.4 to 1.0 for eight in ten. It told them apart no better than one constant does. Hydrogenated silicon came out at a third of the measured value, and a bulk diamond-like carbon at under a tenth. Three carbon films read 0.8 to 1.5 at room temperature, and 0.4 to 0.9 at 100 K.", "cautions": ["Some of these results are doubtful; see the notes after them."], "at_300_k_w_per_m_k": 0.733, "along_x_y_and_z_at_300_k_w_per_m_k": [0.871, 0.575, 0.753], "by_temperature_w_per_m_k": {"100 K": 0.309, "150 K": 0.468, "200 K": 0.586, "250 K": 0.671, "300 K": 0.733, "400 K": 0.812, "500 K": 0.858, "600 K": 0.887}, "notes_on_the_results": {"cautions": ["In this cell, halving or doubling the Gaussian changes the value at 100 K by 12%."]}}, "notes_on_the_results": {"remarks": ["The cells that count have small voids, as 3% of their volume lies over 2.5 Å from any atom."]}, "run_times": ["r²SCAN+rVV10 relaxation, perturbation theory and Allen–Feldman sums in our DFT code (114 atoms): 708 s on 16 vCPUs (AMD EPYC)."]}